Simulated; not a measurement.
{"formula": "In3AlSb4", "space_group": "P-43m", "property": "point defect", "of": {"defect": "Mg on In's site"}, "method": {"name": "r²SCAN+rVV10 supercell at one k-point, searched from several starting structures in PBEsol, corrected for its size, and set against HSE06's band edges", "program": "VASP 6.6.1, with our DFT code for the band edges and the permittivity, and pydefect 0.10.1 for the correction", "known_error": "Twenty-four acceptors' levels were 0.26 eV from measured ones on average, and mostly too deep; formation energies were 0.5 eV off for Schottky and Frenkel pairs, nearly all in halides, and a like calculation of neutral oxygen vacancies was 0.8 eV off."}, "notes": ["Charges from +1 to −1 were calculated, in a supercell of 48 atoms whose images lie 11.1 Å apart. There, at one mean-value k-point, away from Γ, VASP relaxed six defect structures with PBEsol, and then, with r²SCAN+rVV10, the best at each charge that the defect held. A relaxation stops, often at its first step in the second functional, once it is predicted to gain under 4 meV more in the first or 8 meV in the second, and that gain is counted. One that runs out of steps may have up to 50 meV left. The size correction (after Kumagai and Oba) uses a static permittivity of 15.2.", "Only the nearest neighbours are listed, so longer bonds may be left out.", "The remaining notes are on the crystal's structure and ground state.", "Without spin–orbit coupling, a narrow gap in r²SCAN+rVV10 of a compound of Sb, Te, Hg or Tl can be too wide as well as too narrow.", "With spin–orbit coupling a gap in r²SCAN+rVV10 is usually too narrow, so it needn't be nearer the real one than the gap without."], "values": {"host_band_gap_eV": 0.84, "stable_charges": [0, -1], "transition_levels": [{"charges": "0/-1", "above_valence_band_eV": 0.02, "below_conduction_band_eV": 0.81, "kind": "shallow acceptor"}], "formation_energy_with_fermi_level_at_valence_band_top_eV": {"0": 0.7, "-1": 0.72}, "formation_energy_with_fermi_level_in_mid_gap_eV": 0.3, "growth_for_these_energies": {"favours_the_defect": "most", "chemical_potentials_from_elements_at_0_K_eV": {"Mg": -0.82, "In": -0.4}, "in_equilibrium_with": ["the phases into which the crystal would decompose, in its place", "elemental Sb", "solid InAlSb₂ from Alexandria", "solid Mg₃Sb₂ from the Materials Project"]}}, "structure": {"cell": {"a": 6.427}, "sites": [["In", "3c", 0, 0.5, 0.5], ["Al", "1a", 0, 0, 0], ["Sb", "4e", 0.2415, 0.2415, 0.2415]], "relaxed_in": "r²SCAN+rVV10", "starting_structure": "an ordered model of a disordered alloy, made by putting other elements into a structure from the Materials Project or the Crystallography Open Database and relaxing it with the learned potential PET-OMat"}, "ground_state": {"method": "r²SCAN+rVV10", "program": "our DFT code", "energy_above_hull_meV_per_atom": 6, "magnetic_order": "none"}, "notes_on_the_results": {"notes": ["Aligned by the mean electrostatic potential, HSE06's valence-band top lies 0.14 eV below r²SCAN+rVV10's, and its conduction-band bottom 0.10 eV above r²SCAN+rVV10's, whose gap is 0.59 eV with the supercell's settings. These values leave out spin–orbit coupling, which narrows the ground state's gap by 0.21 eV. Unless it is said below, a deep level stays put while those edges move, so its depth changes by that edge's shift.", "The level (0/−1) is shallow: no deeper state of its hole was found by a search that began in PBEsol, and a hydrogen-like model with a calculated band mass of 0.42 free-electron masses binds it by roughly 0.024 eV.", "At a charge of −1, it has 4 Sb at 2.77 Å, where In had 4 Sb at 2.82 Å.", "These energies put the crystal 6 meV per atom above its competing phases of other formulas, which is within the functional's error, so it is taken as level with them, which narrows the chemical potentials' range or fixes them.", "With the Fermi level less than 0.12 eV below the conduction-band bottom its energy is below zero, so it would form until it had pushed the Fermi level back.", "The remaining notes are on the crystal's structure and ground state.", "Another structure of this formula, one built by analogy with a form of In₃GaSb₄, in space group I-42m, lies 5 meV per atom below the crystal."]}, "run_times": {"this_property": ["Our DFT code, r²SCAN single point, 2 runs (8 atoms): 11 s (32 k-points) and 18 s (128 k-points) on 4 vCPUs (Intel Xeon).", "Our DFT code, r²SCAN single point with band energies, 3 runs (8 atoms, 5×5×5 k-mesh): from 14 s (bands at 4 k-points) to 20 s (bands at 36 k-points) on 4 vCPUs (Intel Xeon), summing to 49 s.", "Our DFT code, HSE06 single point with band energies (8 atoms, 54 k-points, bands at 2 k-points): 29 s on 16 vCPUs (AMD EPYC).", "Our DFT code, r²SCAN DFPT Γ-point phonons, permittivity and Born charges with their ground state (8 atoms, 128 k-points, 128-point k-mesh for the density and further k-points of its own for the field's response): 39 s on 16 vCPUs (AMD EPYC).", "pydefect, finite-size charge corrections, 5 runs: 2 to 3 s each on 4 vCPUs (Intel Xeon), summing to 11 s.", "Its runs, timed or not, include those on the perfect crystal, and any on an element, but not those behind its hull of competing phases."]}}